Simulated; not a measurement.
{"formula": "Ca3CdBr6Cl2", "space_group": "C2/m", "property": "refractive index and optical absorption", "method": {"name": "r²SCAN+rVV10 by independent particles, moved to HSE06's gap, without excitons, local fields, phonons or spin–orbit coupling", "program": "dft", "known_error": "In our tests on 54 crystals with direct gaps over 1.2 eV, it missed the refractive index measured below the gap by 3% on average, while Abbe numbers were about a quarter too high, and absorption near the edge was often only half the measured."}, "notes": ["The onsets rest on HSE06's gap, which is too narrow in such halides, and leave out excitons, which lower a real edge and so take back part of that error. In our tests on five, that gap lay from 1.5 eV under the measured edge of absorption to 0.3 above it.", "The remaining notes are on the crystal's structure and ground state.", "The gap of a halide in r²SCAN+rVV10 is typically 25 to 35% too narrow, by our tests."], "caution": "Some of these results are doubtful; see the notes after them.", "structure": {"cell": {"a": 13.977, "b": 8.19, "c": 6.286, "beta": 93.83}, "sites": [["Ca", "2a", 0, 0, 0], ["Ca", "4f", 0.25, 0.25, 0.5], ["Cd", "2d", 0, 0.5, 0.5], ["Br", "4i", 0.3454, 0, 0.7499], ["Br", "8j", 0.087, 0.2551, 0.7558], ["Cl", "4i", 0.1667, 0, 0.2605]], "relaxed_in": "r²SCAN+rVV10", "starting_structure": "a calculated one from the Alexandria database"}, "values": {"refractive_index_at_long_wavelengths": 1.81, "electronic_permittivity": 3.28, "refractive_index_at_589_nm": 1.85, "refractive_index_at_589_nm_by_polarisation": {"at 32° from c": 1.83, "along b": 1.85, "at 28° from a": 1.86}, "birefringence_at_long_wavelengths": 0.027, "birefringence_at_589_nm": 0.029, "abbe_number": 32, "onset_of_direct_absorption_at_1_per_μm_eV": 4.68, "onset_above_band_gap_eV": 0.18, "onset_of_direct_absorption_at_10_per_μm_eV": 5.38, "direct_absorption_at_589_nm_per_μm": 0, "efficiency_of_an_ideal_solar_cell_0.5_μm_thick_by_direct_absorption_percent": 0.0}, "ground_state": {"method": "r²SCAN+rVV10", "program": "dft", "energy_above_hull_meV_per_atom": 25, "magnetic_order": "none"}, "notes_on_the_results": {"notes": ["Every transition is moved up by 0.71 eV, which makes the least direct gap 4.50 eV, as in HSE06. That is also its band gap.", "The transition across r²SCAN+rVV10's least direct gap, at Γ, is weak: its Kane energy 2|p|²/m is 0.97 eV, as a mean over polarisations. The first transition at that point whose mean Kane energy is 1 eV or more lies 0.25 eV higher.", "Some polarisation reaches 1 per μm at 4.52 eV, and at 4.91 eV all of them do, a spread of 0.38 eV. The first polarisation lies at 19° from c and the last at 24° from a, 81° apart.", "Up to 11 eV, the mean ε₂, smoothed by 0.1 eV, has a peak of 5.1 at 8.0 eV.", "Spin–orbit coupling, which is left out, narrows the band gap by 0.08 eV, and may move the onsets by as much."]}, "run_times": {"this_property": ["HSE06 single point with band energies (12 atoms, 18 k-points, bands at 5 k-points): 29 s on 16 vCPUs (Intel Xeon).", "r²SCAN+rVV10 single point with independent-particle optics (12 atoms, 48 k-points, 12-point k-mesh for the optics, 132 bands, k·p interpolation between the k-points): 64 s on 4 vCPUs (Intel Xeon).", "r²SCAN+rVV10 single point with independent-particle optics (12 atoms, 48 k-points, 1 k-point for the optics, 46 empty bands): 38 s on 4 vCPUs (Intel Xeon).", "Together these used 15 vCPU-minutes."]}}